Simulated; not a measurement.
{"formula": "Ti2CoNiPt2Zn2", "space_group": "P-4m2", "property": "magnetic ground state among collinear orders", "method": {"name": "r²SCAN", "program": "dft", "known_error": "On metals of V to Ni other than oxides and halides in our tests, it told rightly whether a magnet has a net moment or is an antiferromagnet in 82 of 96, made strong magnets' net moments 14% too large on average, and gave moments to 13 of 22 that have no magnetic order. Its competing phases and elements may have used any of our builds. Put on one zero, their energies agreed within 0.13 meV per atom in nine of ten, but about one magnetic run in fifty ended in another state."}, "notes": ["The moments are spins alone, and a site's is that within a sphere whose radius is about 0.4 of its atom's shortest bond.", "A label such as Pt2 counts that element's sites, in the structure's order.", "The values with spin–orbit coupling rest on a further run, with no atom moved and the spins started along c. All the others leave it out.", "Plain r²SCAN's moments in the antiferromagnetic metals that we tested were about right where the measured ones are large, but 1 to 2 μB too high where those are about 2 μB or less. Plain r²SCAN also gives moments, small or large, to many metals that have no magnetic order."], "caution": "Some of these results are doubtful; see the notes after them.", "values": {"magnetic_order": "antiferromagnetic", "kind_of_order_is_decided_in_this_method": true, "net_moment_μB_per_formula_unit": 0.0, "site_moments_μB": {"Co": [1.63, -1.63], "Pt2": [0.06, -0.06]}, "with_spin_orbit": {"sizes_of_spin_moments_μB": {"Co": 1.63, "Ni": 0.0}, "net_spin_moment_μB_per_formula_unit": 0.0}, "without_it_on_the_same_k_points": {"sizes_of_spin_moments_μB": {"Co": 1.63, "Ni": 0.3}, "net_spin_moment_μB_per_formula_unit": 0.52}, "list_of_orders": [{"order": "the ground state's order (spins opposed in all of the Co–Co pairs at 4.27 Å and none at 6.01 Å)", "energy_meV_per_magnetic_atom": -19.3}, {"order": "parallel spins", "energy_meV_per_magnetic_atom": 0}, {"order": "spins opposed in all of the Co–Co pairs at 4.27 Å and all at 6.01 Å", "energy_meV_per_magnetic_atom": 43}, {"order": "spins opposed in none of the Co–Co pairs at 4.27 Å and all at 6.01 Å", "energy_meV_per_magnetic_atom": 65}]}, "structure": {"cell": {"a": 4.264, "c": 6.039}, "sites": [["Ti", "2g", 0, 0.5, 0.2504], ["Co", "1a", 0, 0, 0], ["Ni", "1c", 0.5, 0.5, 0.5], ["Pt", "1b", 0.5, 0.5, 0], ["Pt", "1d", 0, 0, 0.5], ["Zn", "2g", 0, 0.5, 0.7501]], "relaxed_in": "r²SCAN", "starting_structure": "a calculated one from the Open Quantum Materials Database"}, "ground_state": {"method": "r²SCAN", "program": "dft", "energy_above_hull_meV_per_atom": 0}, "notes_on_the_results": {"notes": ["By their coarse meshes of k-points, the list's energies can be several meV off.", "Spins are opposed in all of the Co–Co pairs at 4.26 Å and in none at 6.03 Å. The spins form alternating (110) layers, 3.0 Å apart.", "This is the lowest state found from seven collinear starts. The list's distances and energies, per Co, are from rougher runs with fewer k-points, on the structure relaxed from parallel spins. With the two compared states relaxed and with the full k-points, this state lies 19.6 meV per Co below parallel spins. The list leaves out further states, from +115 up."]}}